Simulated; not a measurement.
{"formula": "Ca3Ti2O7", "space_group": "Cmc2_1", "property": "point defect", "of": {"defect": "F on O's site", "site": ["O", "8b", 0.1976, 0.1861, 0.5164]}, "method": {"name": "HSE06 supercell at one k-point, with the atoms held where r²SCAN left them after a search in PBEsol, and corrected for its size", "program": "VASP 6.6.1, with our DFT code for the band gap and the permittivities, and pydefect 0.10.1 for the correction", "known_error": "Twenty donors' levels were 0.13 eV from measured ones on average, but the eight deeper than 0.1 eV were 0.3 off and the worst 1.2."}, "notes": ["Only the nearest neighbours are listed, so longer bonds may be left out.", "A shallow level's depth isn't the hybrid's own, since the model takes its mass and permittivity from the study in r²SCAN. In such a compound of Ti, HSE06's gap may be too wide as well as too narrow, and the levels' depths err with it.", "The remaining notes are on the crystal's structure and ground state.", "The gap in r²SCAN is typically 20 to 30% too narrow, by our tests."], "caution": "Some of these results are doubtful; see the notes after them.", "structure": {"cell": {"a": 19.385, "b": 5.406, "c": 5.451}, "sites": [["Ca", "4a", 0, 0.2462, 0], ["Ca", "8b", 0.1876, 0.2415, 0.0761], ["Ti", "8b", 0.0996, 0.2499, 0.5438], ["O", "4a", 0, 0.3215, 0.5516], ["O", "8b", 0.0843, 0.0388, 0.2446], ["O", "8b", 0.1121, 0.4601, 0.824], ["O", "8b", 0.1976, 0.1861, 0.5164]], "relaxed_in": "r²SCAN", "starting_structure": "a calculated one from the Materials Project"}, "values": {"host_band_gap_eV": 4.06, "stable_charges": [1, 0], "transition_levels": [{"charges": "+1/0", "above_valence_band_eV": 4.06, "below_conduction_band_eV": 0.0, "kind": "shallow donor"}]}, "ground_state": {"method": "r²SCAN", "program": "our DFT code", "energy_above_hull_meV_per_atom": 11, "magnetic_order": "none"}, "notes_on_the_results": {"notes": ["Charges from +1 to −1 were calculated, in a supercell of 96 atoms whose images lie 10.9 Å apart. There, at one mean-value k-point, away from Γ, VASP relaxed ten defect structures with PBEsol, and then, with r²SCAN, the best at each charge that the defect held. A relaxation stops, often at its first step in the second functional, once it is predicted to gain under 4 meV more in the first or 8 meV in the second, and that gain is counted. One that runs out of steps may have up to 50 meV left. The size correction (after Kumagai and Oba) uses a static permittivity of 25 to 100 by axis. Of three sites it is on the one that is lowest at a charge of +1, by 0.09 and 0.36 eV in PBEsol. Its other charges were started only there, and on another site its levels may differ. Of the four sites that O has, only three were calculated.", "VASP then ran HSE06 on two of the defect's structures and on the perfect cell, with the atoms held. Those are the states that were stable in r²SCAN or might become so, and the hybrid hasn't tested any other charge. The valence-band top is the perfect cell's highest level, moved by r²SCAN's step from its k-point to the true top, and the gap of 4.1 eV is HSE06's by our DFT code.", "As the Fermi level rises through the gap, the defect's charge goes from +1 to 0. (+1/0) is shallow: no deeper state of its electron was found, and a hydrogen-like model with a calculated band mass of 0.93 free-electron masses binds it by under 0.01 eV. No negative state was found to be stable in the gap.", "Counting from the valence-band top, the study from r²SCAN's energies, in the same gap, has (+1/0) shallow, under 0.01 eV from the conduction-band bottom by a hydrogen-like model.", "At a charge of +1, it has 3 Ca at 2.26 to 2.48 Å and 1 Ti at 2.30 Å, where O had 1 Ti at 1.94 Å and 3 Ca at 2.28 to 2.43 Å.", "In HSE06 some of the charge is in a band at a charge of 0, so that state is left out.", "At a charge of −1 the extra electrons spread widely from each of the search's usual starting structures that settled in PBEsol, whose conduction band lies too low. So four distorted starting structures were relaxed again at a k-point where that band lies 0.19 eV higher. None gave a settled structure with those electrons localised in the gap. A DX centre isn't ruled out.", "These further numbers aren't settled. A state at a charge of 0 isn't counted, since some of the charge is in a band. If it is counted, then by HSE06's own states, at +1 and 0, (+1/0) lies 0.12 eV inside the conduction band. The energy of so spread an electron depends on the cell. At its one k-point, the perfect crystal's lowest empty level lies 0.23 eV above the conduction-band bottom, and the electron gains up to 0.11 eV by exchange with itself."]}, "run_times": {"this_property": ["Our DFT code, r²SCAN single point (24 atoms, 36 k-points): 16 s on 4 vCPUs (AMD EPYC).", "Our DFT code, HSE06 single point with band energies (24 atoms, 36 k-points, bands at 3 k-points): 1.9 min on 16 vCPUs (AMD EPYC).", "Our DFT code, r²SCAN single point with band energies (24 atoms, 72 k-points, bands at 4 k-points): 28 s on 4 vCPUs (AMD EPYC).", "Our DFT code, r²SCAN DFPT Γ-point phonons, permittivity and Born charges with their ground state (24 atoms, 75 k-points, further k-points of its own for the field's response): 2.0 min on 16 vCPUs (AMD EPYC).", "pydefect, finite-size charge corrections, 13 runs: 2 to 4 s each on 4 vCPUs, summing to 31 s.", "Its runs, timed or not, include those on the perfect crystal, and the semilocal search for the defect's structures."]}}